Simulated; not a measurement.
{"formula": "BaFe2Se3", "space_group": "Pnma", "property": "relaxed structure and ground state", "method": {"name": "optB86b-vdW", "program": "VASP 6.6.1", "in_general": "The crystal is relaxed with density functional theory in VASP, a plane-wave PAW code, using optB86b-vdW, a nonlocal van der Waals functional, with spin. DFT starts from a learned potential's guess (PET-MAD or PET-OMat) where that lies near the starting structure, and from the starting structure too where the guess goes far. A few collinear magnetic orders are tried wherever a moment survives, and the relaxation keeps the starting symmetry unless such an order lowers it. All this is at 0 K, for perfectly ordered crystals, without zero-point energy, spin–orbit coupling or a Hubbard U. VASP gives the energies, forces and stresses, and our own optimiser moves the atoms and the cell, with the stress corrected for the finite cutoff.", "caveats": ["This functional's exchange is a GGA's, which makes a magnetic insulator's gap far too narrow, or closes it. In our test rev-vdW-DF2 gave NiCl₂ 1.0 eV, where HSE06 gave 4.2.", "The ground state's runs didn't search the filling of the open d or f shell, so a state of lower energy, perhaps with a gap, may have been missed."]}, "notes": ["This functional's exchange is a GGA's, which makes a magnetic insulator's gap far too narrow, or closes it. In our test rev-vdW-DF2 gave NiCl₂ 1.0 eV, where HSE06 gave 4.2."], "values": {"volume_Å3_per_atom": 23.36, "density_g_per_cm3": 5.76, "band_gap_eV": 0.05, "least_direct_gap_eV": 0.05, "magnetic_order": "antiferromagnetic", "net_spin_moment_μB_per_formula_unit": 0.0, "largest_atomic_spin_moment_μB": 2.3}, "structure": {"cell": {"a": 11.577, "b": 5.354, "c": 9.044}, "sites": [["Ba", "4c", 0.1838, 0.25, 0.0254], ["Fe", "8d", 0.0069, 0.0016, 0.3499], ["Se", "4c", 0.1186, 0.25, 0.5102], ["Se", "4c", 0.3532, 0.25, 0.7337], ["Se", "4c", 0.3955, 0.25, 0.3134]], "relaxed_in": "optB86b-vdW", "starting_structure": "a measured one from the Crystallography Open Database", "before_relaxation": {"space_group": "Pnma", "cell": {"a": 12, "b": 5.471, "c": 9.216}, "sites": [["Ba", "4c", 0.1841, 0.25, 0.0106], ["Fe", "8d", 0.0053, 0.0007, 0.3546], ["Se", "4c", 0.1273, 0.25, 0.5071], ["Se", "4c", 0.3569, 0.25, 0.7305], ["Se", "4c", 0.3981, 0.25, 0.3174]]}}, "measured": ["Measured at 300 K: a = 12.000 Å, b = 5.471 Å and c = 9.216 Å (Caron et al., Physical Review B, 2011; COD 1504313). The relaxed volume is 7.3% smaller. In the measured cell, the relaxed fractional coordinates put every atom within 0.14 Å of its measured place. One Ba atom's 2 nearest Fe in the measured crystal lie at a mean of 4.06 Å, and in the relaxed one the same atoms lie at a mean of 3.82 Å. Either the calculation or the measurement may be at fault, since published coordinates are often much less sure than the cell."], "notes_on_the_results": {"notes": ["Relaxed BaFe₂Se₃: space group Pnma, 24 atoms in the primitive cell, 23.36 Å³ per atom, 5.76 g/cm³", "Neighbours: Ba has 9 Se at 3.29 to 3.64 Å. Fe has 4 Se (3 at 2.35 and 1 at 2.37 Å) and 3 Fe (1 at 2.66, 1 at 2.69 and 1 at 2.72 Å) [FeSe₄ tetrahedron, angles 103 to 115°]. Se1 has 4 Fe at 2.35 Å and 2 Ba at 3.52 Å. Se2 has 2 Fe at 2.35 Å (70° apart) and 3 Ba (1 at 3.29 and 2 at 3.30 Å). Se3 has 2 Fe at 2.37 Å (68° apart) and 4 Ba (2 at 3.42, 1 at 3.58 and 1 at 3.64 Å). The shortest Ba–Fe distance is 3.82 Å.", "Elemental Fe couldn't be calculated in optB86b-vdW, so there is no formation energy.", "Magnetism: antiferromagnetic, with no net moment. Spins are opposed in all of the Fe–Fe pairs at 2.66 Å and in all at 2.69 Å. The moments within atomic spheres, whose radii are about 0.4 of each atom's shortest bond and so grow with it, are Fe ±2.29 μB.", "This is the lowest state found from 36 collinear starts. On one structure close to the final one, rougher runs with fewer k-points give the states these energies in meV per Fe, by the share of Fe–Fe pairs that are opposed: this order (all at 2.66 Å, all at 2.69 Å, none at 2.72 Å, none at 6.02 Å and half at 6.06 Å), −218; all at 2.66 Å, all at 2.69 Å, none at 2.72 Å, none at 6.02 Å and none at 6.06 Å, −213; all at 2.66 Å, all at 2.69 Å, none at 2.72 Å, none at 6.02 Å and all at 6.06 Å, −211; all at 2.66 Å, all at 2.69 Å, all at 2.72 Å, all at 6.02 Å and none at 6.06 Å, −113; parallel, 0. With each relaxed and with the full k-points, this state lies 155 meV per Fe below parallel spins. The list leaves out further states, from −111 up.", "Band gap (optB86b-vdW): 0.05 eV, direct. That is in the zone of the magnetic cell, which is twice as large as the crystal's primitive cell and folds its bands."]}, "run_times": {"this_calculation": ["VASP, optB86b-vdW single point, 42 runs: from 3.0 min (24 atoms, 8 k-points, spin-polarised, light settings) to 82 min (48 atoms, 48 k-points, spin-polarised) on 32 vCPUs, summing to 8.7 h.", "The learned potential PET-OMat, finite-difference Hessian to precondition DFT's relaxation, 6 runs (24 atoms): 10 to 19 s each on 4 vCPUs, summing to 81 s.", "VASP, optB86b-vdW relaxation, 6 runs (24 atoms): from 13 min (54 k-points, 4 steps) to 3.0 h (40 k-points, spin-polarised, 11 steps) on 32 vCPUs, summing to 6.5 h.", "VASP, optB86b-vdW single point with band energies (48 atoms, 48 k-points, bands at 93 k-points, spin-polarised): 4.0 h on 32 vCPUs (AMD EPYC).", "Together these used 613 vCPU-hours."]}}